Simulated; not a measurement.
{"formula": "Sr2Pd6AsTe", "space_group": "Pmmn", "property": "electric field gradients and quadrupole couplings", "method": {"name": "r²SCAN", "program": "dft", "known_error": "In our tests on 74 crystals, 83 quadrupole couplings of various elements lay typically 10% from the measured ones, and within 25% four times in five, though small ones can be far off."}, "notes": ["The gradients are for atoms at rest. Vzz is the tensor's principal value of largest size. A coupling is the size of eQVzz/h, for the isotope's tabulated quadrupole moment Q (Stone, IAEA, INDC(NDS)-0833, 2021). A site's number counts its element's sites in the structure's order.", "Spin–orbit coupling is left out, which can move the gradients at and beside Te. In our tests it moved some heavy elements' by next to nothing, and Bi's in Bi₂Se₃ by over half."], "caution": "Some of these results are doubtful; see the notes after them.", "structure": {"origin_choice": 2, "cell": {"a": 5.627, "b": 8.987, "c": 8.512}, "sites": [["Sr", "4e", 0.25, 0.0008, 0.2304], ["Pd", "4e", 0.25, 0.0021, 0.6069], ["Pd", "4f", 0.0052, 0.25, 0.977], ["Pd", "4f", 0.5029, 0.25, 0.5043], ["As", "2a", 0.25, 0.25, 0.7423], ["Te", "2b", 0.25, 0.75, 0.7693]], "relaxed_in": "r²SCAN", "starting_structure": "a calculated one from the Alexandria database"}, "values": {"sites": {"Sr": {"Vzz_1e21_V_per_m2": 0.49, "asymmetry": 0.23, "isotope": "87Sr", "quadrupole_coupling_size_MHz": 3.64, "highest_NQR_line_MHz": 0.604}, "Pd1": {"Vzz_1e21_V_per_m2": null}, "Pd2": {"Vzz_1e21_V_per_m2": null}, "Pd3": {"Vzz_1e21_V_per_m2": null}, "As": {"Vzz_1e21_V_per_m2": -2.99, "asymmetry": 0.9, "Vzz_axis": "along c", "isotope": "75As", "quadrupole_coupling_size_MHz": 22.5, "highest_NQR_line_MHz": 12.7}, "Te": {"Vzz_1e21_V_per_m2": 11.8, "asymmetry": 0.93}}}, "ground_state": {"method": "r²SCAN", "program": "dft", "energy_above_hull_meV_per_atom": 82, "magnetic_order": "none"}, "notes_on_the_results": {"notes": ["In 10²¹ V/m², Vzz comes out as −8.14 (asymmetry 0.40) at Pd1, −8.3 (asymmetry 0.96) at Pd2 and +5.98 (asymmetry 0.01) at Pd3. That isn't given as a value, since it's what is left of large parts that cancel, on which our codes have disagreed.", "By Löwdin's projections, As's p orbital along the axis of Vzz holds 1.22 electrons, and the two across it 1.23 each on average. These counts move charge from anions to cations, so they compare only between sites with like neighbours, and to about 0.03 electron. In our tests an imbalance of under 0.2 electron followed the gradient poorly.", "At Sr and Te, a coarser mesh of k-points may change the gradient by up to a quarter, or by 0.04 × 10²¹ V/m² where it is small.", "Where the asymmetry is near 1, Vzz's sign and axis say little."]}, "run_times": {"this_property": ["r²SCAN single point with electric field gradients, 2 runs (20 atoms): 29 s (224 k-points) and 39 s (432 k-points) on 16 vCPUs (Intel Xeon).", "r²SCAN single point (20 atoms, 224 k-points): 31 s on 16 vCPUs (AMD EPYC).", "Together these used 26 vCPU-minutes."]}}